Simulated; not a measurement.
{"formula": "Ag3BiS3", "space_group": "P2_1/c", "property": "point defect", "of": {"defect": "S vacancy", "site": ["S", "4e", 0.4354, 0.6615, 0.6044]}, "method": {"name": "r²SCAN supercell at one k-point, searched from several starting structures in PBEsol, corrected for its size, and set against HSE06's band edges", "program": "VASP 6.6.1, with our DFT code for the band edges and the permittivity, and pydefect 0.10.1 for the correction", "known_error": "Seven anion vacancies' levels were 0.6 eV from measured ones on average; formation energies were 0.5 eV off for Schottky and Frenkel pairs, nearly all in halides, and a like calculation of neutral oxygen vacancies was 0.8 eV off."}, "notes": ["Only the nearest neighbours are listed, so longer bonds may be left out.", "The remaining notes are on the crystal's structure and ground state.", "r²SCAN puts Cu's and Ag's filled d levels too high, so such a compound's gap is typically 0.6 to 1.1 eV too narrow, and can close.", "With spin–orbit coupling a gap in r²SCAN is usually too narrow, so it needn't be nearer the real one than the gap without."], "caution": "Some of these results are doubtful; see the notes after them.", "values": {"host_band_gap_eV": 1.88, "stable_charges": [2, 0, -2], "further_charges_may_be_stable": true, "transition_levels": [{"charges": "+2/0", "above_valence_band_eV": 0.65, "below_conduction_band_eV": 1.24}, {"charges": "0/-2", "above_valence_band_eV": 1.52, "below_conduction_band_eV": 0.36}], "formation_energy_with_fermi_level_at_valence_band_top_eV": {"+2": -0.02, "0": 1.27, "-1": 2.94, "-2": 4.32}, "formation_energy_with_fermi_level_in_mid_gap_eV": 1.27, "growth_for_these_energies": {"favours_the_defect": "most", "chemical_potentials_from_elements_at_0_K_eV": {"S": -0.38}, "in_equilibrium_with": ["elemental Ag", "solid Ag₂S from the Materials Project"]}, "opposite_growth": {"chemical_potentials_from_elements_at_0_K_eV": {"S": -0.04}, "in_equilibrium_with": ["solid Ag₂S from the Materials Project", "solid AgS₂ (structure by analogy)"], "adds_to_formation_energy_eV": 0.34}, "capture_of_a_carrier": {"charge_before": -2, "captures": "hole", "zero_phonon_line_eV": 1.38, "relaxation_energy_eV": 0.38, "mean_phonon_energy_meV": 13, "huang_rhys_factor": 29.2, "classical_barrier_to_nonradiative_capture_eV": 0.66, "emission_peak_if_radiative_eV": 1.0, "emission_width_at_300_K_eV": 0.33}}, "structure": {"cell": {"a": 6.991, "b": 15.668, "c": 6.338, "beta": 115.56}, "sites": [["Ag", "4e", 0.0247, 0.2407, 0.3125], ["Ag", "4e", 0.0823, 0.5987, 0.5307], ["Ag", "4e", 0.4337, 0.1981, 0.2204], ["Bi", "4e", 0.3115, 0.0386, 0.6802], ["S", "4e", 0.031, 0.6342, 0.9365], ["S", "4e", 0.2858, 0.0585, 0.2614], ["S", "4e", 0.4354, 0.6615, 0.6044]], "relaxed_in": "r²SCAN", "starting_structure": "a guess, made by putting other elements into another crystal's structure, and relaxing or resizing it with learned potentials"}, "ground_state": {"method": "r²SCAN", "program": "our DFT code", "energy_above_hull_meV_per_atom": 5, "magnetic_order": "none"}, "notes_on_the_results": {"notes": ["Charges from +2 to −2 were calculated, in a supercell of 84 atoms whose images lie 11.3 Å apart. There, at one mean-value k-point, away from Γ, VASP relaxed 15 defect structures with PBEsol, and then, with r²SCAN, the best at each charge that the defect held. A relaxation stops, often at its first step in the second functional, once it is predicted to gain under 4 meV more in the first or 8 meV in the second, and that gain is counted. One that runs out of steps may have up to 50 meV left. The size correction (after Kumagai and Oba) uses a static permittivity taken as 15.2 to 18.8 by axis. In our DFT code's perturbation theory with r²SCAN a polar vibration is too near zero in frequency to fix the permittivity, and that vibration is taken as real and very soft. Of three sites it is on the one that is lowest at a charge of +2, by 0.01 and 0.14 eV in PBEsol. Its other charges were started only there, and on another site its levels may differ.", "Aligned by the mean electrostatic potential, HSE06's valence-band top lies 0.47 eV below r²SCAN's, and its conduction-band bottom 0.08 eV above r²SCAN's, whose gap is 1.33 eV with the supercell's settings. These values leave out spin–orbit coupling, which narrows the ground state's gap by 0.16 eV. Unless it is said below, a deep level stays put while those edges move, so its depth changes by that edge's shift.", "The level (+2/0) takes more than one electron at once, and there the charge +1 lies at most 0.64 eV higher (which is what a free hole adds to the charge of 0), so the size of any negative U isn't known. The level (0/−2) takes more than one electron at once (negative U), and there the charge −1 lies 0.14 eV higher.", "At a charge of +2, its 3 nearest Ag (at first 2.46 to 2.65 Å away) move about 0.5 Å outwards, and its nearest Bi (at first 2.57 Å away) moves about 0.5 Å outwards. At a charge of 0, one Ag atom nearby moves 1.3 Å towards the site, and then has 3 S at 2.59 to 2.89 Å, 3 Ag at 2.79 to 3.02 Å and 1 Bi at 3.07 Å, while one other Ag atom moves 1.2 Å towards the site. At a charge of −2, one Ag atom nearby moves 1.6 Å towards the site, and then has 2 S at 2.60 to 2.74 Å, 3 Ag at 2.82 to 3.03 Å and 1 Bi at 2.94 Å, while one other Ag atom moves 1.5 Å.", "These energies put the crystal 5 meV per atom above its competing phases of other formulas, which is within the functional's error, so it is taken as level with them, which narrows the chemical potentials' range or fixes them.", "At a charge of −2 the defect can capture a hole from the valence-band top, which frees 1.38 eV. The atoms then move, by 7.7 amu^½ Å in mass-weighted distance, and give 0.38 eV to phonons, so the emission peaks at 1.00 eV. Of that relaxation, 0.07 eV is the correction for the cell's size, mostly for the ions' polarisation beyond it. The motion and its forces are only those within the cell. By the forces that set off that motion, the phonons' mean energy is 13 meV, and so the Huang–Rhys factor is 29. That makes the band 0.17 eV wide at half its height in the cold, and 0.33 eV at 300 K. The two states' parabolas cross 0.66 eV up, which is the classical barrier to capture without light. Any error in HSE06's gap passes into these energies. This capture is at the level (−1/−2), 1.38 eV above the valence-band top and 0.50 eV below the conduction-band bottom. That isn't among the levels above, since the state at a charge of −1 misses being stable by 0.14 eV where it comes nearest. In that state, with one unpaired electron, one Ag atom nearby moves 1.5 Å towards the site, and then has 2 S at 2.58 to 2.78 Å, 3 Ag at 2.80 to 2.98 Å and 1 Bi at 3.04 Å, while one other Ag atom moves 1.4 Å. Stiff modes rule the phonons' mean energy, so the Huang–Rhys factor is a lower bound. In our tests in GaN, this method's emission peaks were 0.15 to 0.9 eV too low.", "With the Fermi level less than 0.01 eV above the valence-band top its energy is below zero, so it would form until it had pushed the Fermi level back.", "The remaining notes are on the crystal's structure and ground state.", "The ground state's band edges weren't searched for again with spin–orbit coupling, so its gap with that may be too wide."]}, "run_times": {"this_property": ["Our DFT code, r²SCAN single point (28 atoms, 16 k-points): 30 s on 4 vCPUs (Intel Xeon).", "Our DFT code, HSE06 single point with band energies (28 atoms, 20 k-points, bands at 4 k-points): 6.0 min on 32 vCPUs (Intel Xeon).", "Our DFT code, r²SCAN single point with band energies (28 atoms, 30 k-points, bands at 4 k-points): 18 s on 16 vCPUs (AMD EPYC).", "Our DFT code, r²SCAN DFPT Γ-point phonons, permittivity and Born charges with their ground state (28 atoms, 24 k-points, further k-points of its own for the field's response): 16 min on 16 vCPUs (Intel Xeon).", "Our DFT code, r²SCAN DFPT Γ-point phonons with their ground state (28 atoms, 96 k-points): 11 min on 16 vCPUs (Intel Xeon).", "pydefect, finite-size charge corrections, 17 runs: 2 to 3 s each on 4 vCPUs (AMD EPYC), summing to 40 s.", "Its runs, timed or not, include those on the perfect crystal, and any on an element, but not those behind its hull of competing phases."]}}